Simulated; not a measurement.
{"formula": "CoNi3Si4", "space_group": "Pm", "property": "orbital make-up of the electronic states", "method": {"name": "r²SCAN, with Löwdin's projections of the states", "program": "our DFT code", "known_error": "In our tests on 61 crystals, our DFT code and VASP agreed within 0.05 eV on a centre and 1 point on a share nine times in ten, but another choice of orbitals often changes a share by 10 to 60% of itself, and typically moves a centre by 0.1 eV, or by 0.3 for an early metal's d and 0.7 for a metal's p."}, "notes": ["Our DFT code projects the states on free atoms' orbitals, made orthogonal by Löwdin's method, and our own script averages over energy, so counts and shares are approximate.", "A shell's centre is the mean energy of the middle 80% of its filled states, over all its element's atoms, and its marks are the means around their 10% and 90% points. Its count includes its share of the bonds, so a formally empty shell has one too.", "Energies are from the Fermi level, and states are counted down to −12 eV, or −17 for Si 3p. A shell may have gaps between its marks, so its centre is a mean and needn't be a level. Weight in a distant band can pull a mark far out, and the centre too.", "Densities of states are of both spins, and are converged to about 5%, except beside narrow peaks and in dips. Those at the Fermi level are averaged over about 0.1 eV, so beside a steep edge they take in its tail.", "The rest of the states lies in shells that aren't named, such as most elements' outer s, or in no orbital, as between the atoms. Most metals' empty p shells aren't projected on, so their neighbours' counts and shares take in part of that weight.", "The remaining notes are on the crystal's structure and ground state.", "r²SCAN puts the magnetic metals Cr, Fe and Co too low in energy beside many of their compounds, so one that has been made can seem unstable, most of all where that element is among its competing phases."], "values": {"filled_shells": {"Co 3d": {"electrons_per_atom": 8.1, "centre_eV": -2.26, "lower_mark_eV": -4.5, "upper_mark_eV": -0.9}, "Ni 3d": {"electrons_per_atom": 8.9, "centre_eV": -2.95, "lower_mark_eV": -4.7, "upper_mark_eV": -1.6}, "Si 3p": {"electrons_per_atom": 2.9, "centre_eV": -4.61, "lower_mark_eV": -9.2, "upper_mark_eV": -1.5}}, "states_at_the_fermi_level_per_eV_per_atom": 0.25, "mean_states_per_eV_per_atom_in_ranges_from_the_fermi_level": {"−1.5 to 0 eV": 0.5, "−0.3 to 0 eV": 0.27, "0 to 0.3 eV": 0.25, "0 to 1.5 eV": 0.32}, "shares_at_the_fermi_level_percent": {"Ni 3d": 36, "Si 3p": 29, "Co 3d": 23, "the rest": 12}, "states_at_the_fermi_level_per_eV_per_atom_of_its_element": {"Co 3d": 0.46, "Ni 3d": 0.24, "Si 3p": 0.14}}, "structure": {"cell": {"a": 5.121, "b": 3.258, "c": 5.655, "beta": 90.17}, "sites": [["Co", "1a", 0, 0, 0], ["Ni", "1a", 0.4987, 0, 0.118], ["Ni", "1b", 0.013, 0.5, 0.6169], ["Ni", "1b", 0.5121, 0.5, 0.5003], ["Si", "1a", 0.3228, 0, 0.7329], ["Si", "1a", 0.8298, 0, 0.3821], ["Si", "1b", 0.1814, 0.5, 0.2266], ["Si", "1b", 0.6952, 0.5, 0.8909]], "relaxed_in": "r²SCAN", "starting_structure": "a calculated one from the Materials Project"}, "ground_state": {"method": "r²SCAN", "program": "our DFT code", "energy_above_hull_meV_per_atom": 8, "magnetic_order": "none"}, "notes_on_the_results": {"notes": ["Within 1.5 eV of the Fermi level the density of states, per eV and atom and averaged over about 0.1 eV, is highest (1.03) at −1.45 eV. Within 1.5 eV of the Fermi level it is lowest (0.25) at +0.05 eV."]}, "run_times": {"this_property": ["Our DFT code, r²SCAN single point with density of states (8 atoms, 539 k-points, 3,120-point k-mesh for the density of states): 41 s on 16 vCPUs (AMD EPYC)."]}}